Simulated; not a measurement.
{"formula": "YSnO2N", "space_group": "P6_3cm", "property": "effective masses", "method": {"name": "r²SCAN without spin–orbit coupling or phonons, as the bare bands' conductivity masses, averaged over each edge's carriers at 300 K", "program": "The DFT code and BoltzTraP2 26.3.1", "known_error": "We have no test on bands as narrow as its holes', whose masses depend strongly on the functional, and whose real carriers often hop as small polarons, while in our tests the electrons' masses of 12 semiconductors were 8% off HSE06's."}, "notes": ["A carrier's mass is the harmonic mean over directions.", "The distance to the next band is the least at one k-point, among the states within 0.1 eV of the edge.", "The remaining notes are on the crystal's structure and ground state.", "The gap in r²SCAN is typically 20 to 30% too narrow, by our tests."], "values": {"electron_mass_mₑ": 0.37, "electron_masses_by_direction_mₑ": {"in the ab plane": 0.31, "along c": 0.57}, "electron_density_of_states_mass_mₑ": 0.37, "effective_density_of_conduction_states_at_300_K_per_cm3": 5.6e+18, "conduction_bottom_at": "Γ", "distance_to_the_next_conduction_band_eV": 0.58, "hole_mass_mₑ": 3.2, "hole_masses_by_direction_mₑ": {"in the ab plane": 6.0, "along c": 1.7}, "hole_density_of_states_mass_mₑ": 7.9, "effective_density_of_valence_states_at_300_K_per_cm3": 5.5e+20, "valence_top_at": "M", "distance_to_the_next_valence_band_eV": 0.0}, "structure": {"cell": {"a": 6.196, "c": 12.369}, "sites": [["Y", "2a", 0, 0, 0], ["Y", "4b", "1/3", "2/3", 0.0381], ["Sn", "6c", 0.3335, 0, 0.2718], ["O", "6c", 0.3048, 0, 0.102], ["O", "6c", 0.3626, 0, 0.4396], ["N", "2a", 0, 0, 0.2996], ["N", "4b", "1/3", "2/3", 0.2469]], "relaxed_in": "r²SCAN", "starting_structure": "a calculated one from the Open Quantum Materials Database"}, "ground_state": {"method": "r²SCAN", "program": "dft", "energy_above_hull_meV_per_atom": 31, "magnetic_order": "none"}, "run_times": {"this_property": ["r²SCAN single point with band energies, 6 runs (30 atoms, 32 k-points): from 14 s (bands at 21 k-points) to 2.1 min (bands at 320 k-points) on 16 vCPUs (AMD EPYC), summing to 5.7 min.", "BoltzTraP2, band interpolation and Boltzmann transport (30 atoms, 10 bands, 292 irreducible k-points): 15 s on 4 vCPUs (Intel Xeon).", "Together these used 92 vCPU-minutes."]}}